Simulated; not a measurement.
{"material": "amorphous Si₉₃Ba₇ oxynitride with 40% N", "nominal_atomic_percent": {"Ba": 2.68, "N": 24.66, "O": 37.0, "Si": 35.65}, "how_its_cells_were_made": "The learned potential PET-MAD-S 1.6 cooled 6 melts of about 100 atoms (starting temperature 3900 to 4200 K) at 85 to 93 K/ps, with its pressure corrected to DFT's, to 45% of their starting temperature, and then to 300 K in a few ps. VASP, in r²SCAN+rVV10 without spin, then relaxed each glass's atoms and volume at 0 K. Springs kept the hot anions from pairing. So fast a quench leaves more disorder than a real glass has, and the composition may really crystallise or unmix.", "cell": "Number 4 of 6. One cell's values scatter about the glass's.", "atoms_in_the_cell": {"Ba": 3, "N": 24, "O": 37, "Si": 35}, "structure": {"method": "A learned potential's quench, last relaxed in r²SCAN+rVV10 by our DFT code.", "cubic_cell_side_angstrom": 11.211, "positions_angstrom": {"Ba": [[1.07, 10.94, 4.94], [5.49, 8.64, 6.6], [0.24, 5.96, 3.73]], "N": [[7.55, 10.22, 6.51], [4.7, 2.85, 10.11], [4.03, 4.99, 8.28], [6.36, 5.09, 6.06], [6.27, 4.11, 3.84], [6.19, 8.25, 10.42], [4.6, 1.03, 0.55], [8.36, 6.35, 10.42], [4.32, 2.33, 3.03], [7.43, 2.12, 10.61], [6.82, 4.01, 8.56], [9.43, 3.76, 9.55], [3.66, 6.98, 10.41], [4.43, 4.92, 1.87], [1.61, 2.9, 3.36], [6.39, 2.9, 1.42], [0.02, 1.72, 8.76], [5.72, 5.43, 10.62], [7.91, 6.62, 4.07], [3.99, 9.34, 8.85], [7.23, 0.55, 3.96], [2.02, 6.96, 8.01], [2.7, 0.73, 9.64], [3.9, 3.91, 5.27]], "O": [[9.1, 8.47, 2.52], [11.05, 6.3, 6.5], [4.2, 7.25, 1.63], [9.41, 10.12, 4.56], [8.41, 1.64, 8.16], [9.63, 0.01, 11.21], [0.54, 4.69, 8.62], [2.36, 2.6, 0.49], [9.04, 9.97, 8.92], [2.57, 6.38, 3.6], [10.21, 3.0, 7.02], [6.52, 6.67, 8.34], [3.17, 1.37, 5.2], [10.54, 10.75, 2.41], [4.81, 10.81, 2.96], [10.06, 8.63, 10.97], [6.71, 7.81, 1.76], [9.59, 8.51, 6.79], [0.17, 1.67, 1.28], [8.66, 5.9, 7.25], [6.92, 9.25, 3.88], [10.37, 7.21, 8.82], [2.46, 0.61, 2.19], [10.61, 5.88, 11.12], [3.36, 2.59, 7.48], [1.82, 10.9, 7.66], [8.83, 4.11, 0.93], [5.18, 6.59, 4.07], [0.35, 10.42, 9.71], [4.54, 9.44, 0.46], [10.09, 0.02, 6.9], [1.82, 4.67, 6.49], [5.66, 2.21, 6.12], [6.83, 10.32, 1.42], [0.26, 8.71, 3.8], [4.36, 0.17, 7.26], [8.87, 1.65, 1.81]], "Si": [[10.79, 3.42, 8.56], [7.67, 7.9, 3.08], [1.12, 0.45, 9.01], [9.83, 7.01, 7.32], [3.09, 2.75, 4.16], [7.99, 2.71, 0.98], [5.27, 4.28, 9.38], [4.09, 0.84, 2.18], [1.63, 2.05, 1.9], [7.15, 5.36, 7.51], [7.86, 10.57, 4.9], [1.07, 5.75, 7.45], [5.34, 3.6, 2.5], [6.11, 8.98, 0.77], [9.28, 4.91, 10.83], [4.42, 8.6, 10.26], [4.19, 1.58, 6.49], [7.97, 2.85, 9.18], [3.99, 6.28, 2.96], [10.1, 0.7, 1.38], [10.06, 10.07, 10.19], [6.44, 10.72, 2.97], [6.57, 5.72, 4.41], [8.99, 9.96, 7.28], [3.22, 6.38, 8.91], [10.16, 9.41, 3.28], [6.75, 6.7, 10.01], [9.92, 1.47, 7.6], [5.81, 2.13, 0.02], [9.88, 7.16, 10.35], [5.62, 3.67, 5.35], [4.51, 6.05, 0.53], [3.29, 4.12, 6.88], [3.43, 1.81, 10.74], [3.34, 10.8, 8.44]]}}, "density": {"method": "The volume that VASP's r²SCAN+rVV10 gave after the learned potential's quench.", "known_error": "It was 4% from the measured density (root mean square) in 45 oxide glasses and dense films.", "g_per_cm3": 2.74}, "thermal_conductivity": {"method": "Calculated by the harmonic theory of Allen and Feldman, in r²SCAN+rVV10 without spin, by our plane-wave PAW DFT code. That relaxed the cell's atoms again at its volume, to 0.003 eV/Å, and found its force constants by perturbation theory, at 500 eV and Γ. They were interpolated to 4×4×4 wavevectors, with the long-ranged forces of the Born charges. A mode's diffusivity sums its couplings to the others by the heat flux, and we gave that sum's delta function a Gaussian's standard deviation of 1.7 meV, which is four spacings of the lower half of the modes. The modes have Bose–Einstein statistics, and the structure is frozen at every temperature. Anharmonicity, the long free paths of sound waves, any electrons' heat and a film's interfaces are left out.", "known_error": "It usually reads low, and it failed its check on films. For about 55 bulk oxide glasses at room temperature, it gave a median 0.8 of the measured value, and 0.65 to 1.1 for eight in ten. About a quarter of those were measured as diffusivities, which we multiplied by our own heat capacities. For 19 oxide and nitride films the median was 0.8 too, but that range was 0.5 to 1.6, and it predicted the changes between one laboratory's films no better than assuming none. In–Zn and In–Ga–Zn oxides read 0.45 to 0.75, and no oxide of Hf or Zr could be checked. Other temperatures are nearly unchecked, and the cold values can be much lower still, as Si₃N₄'s was at 100 K.", "at_300_k_w_per_m_k": 0.757, "along_x_y_and_z_at_300_k_w_per_m_k": [0.754, 0.746, 0.771], "by_temperature_w_per_m_k": {"100 K": 0.331, "150 K": 0.486, "200 K": 0.601, "250 K": 0.689, "300 K": 0.757, "400 K": 0.853, "500 K": 0.914, "600 K": 0.954}}, "dielectric_response": {"method": "Perturbation theory in r²SCAN+rVV10 by our DFT code, on a shifted 2×2×2 mesh, with the ions' part from the harmonic modes at Γ. One soft mode can dominate that part in a cell.", "known_error": "These weren't themselves checked against measurements. In 356 oxide cells both constants were a median 2% above those of a method in VASP, whose static constant erred by about 25% against measured oxides. That one was 1.6 to 1.8 times too high for five of nine films with much La or Zr, and only 0.4 to 0.6 of the four highest measured constants, those of Nb₂O₅, SrTa₂O₆, LaLuO₃ and a bismuth borate.", "electronic_dielectric_constant": 2.77, "static_dielectric_constant": 7.15, "mean_born_charges_e": {"Ba": 2.69, "N": -2.05, "O": -1.74, "Si": 3.02}}, "run_times": ["r²SCAN+rVV10 relaxation, perturbation theory with a field and Allen–Feldman sums in our DFT code (99 atoms): 390 s on 16 vCPUs (AMD EPYC)."]}